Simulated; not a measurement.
{"series": "Ions by the loss of Cl from MoClₙ(OEt), in the gas", "what_changes": "the number of Cl ligands, n", "about": "These values are gathered from the members' own records, and the series may have further members that aren't given here. A pair of members is compared in the methods that have both. The methods disagree on it if two put it in opposite orders, each by more than any stated margin, and it's otherwise too close to tell if one is within that margin. Signs are counted likewise. A percentage is null where the mean size is within the margin. Agreement between methods doesn't show that they're right.", "quantities": [{"quantity": "the threshold at 0 K of dissociative attachment, with the electron on what is lost, in eV", "methods_and_checks": ["A threshold is the least energy that an electron has to bring for the parts at rest, with no barrier or resonance calculated, and a negative one means that the step gives out energy. Single points in PySCF, in a triple-zeta basis with diffuse functions (quadruple zeta for CCSD(T)), on ωB97X-D3(BJ) structures, with a shared spin–orbit shift and, unless the value is vertical, zero-point energy. A member may never have been made. Each ion has the lowest form that any start reached. Other isomers weren't searched for, and may lie lower. Thresholds of attachment aren't checked against measurements."], "members": [{"member": "e⁻ + MoCl(OEt) → Mo(OEt) + Cl⁻", "ωB97M-V": 0.78, "PBE0-D3(BJ)": 0.78, "r²SCAN-D4": 0.75, "B2GP-PLYP-D3(BJ)": 0.88, "CCSD(T)": 0.82}, {"member": "e⁻ + MoCl2(OEt) → MoCl(OEt) + Cl⁻", "ωB97M-V": 0.66, "PBE0-D3(BJ)": 0.7, "r²SCAN-D4": 0.72, "B2GP-PLYP-D3(BJ)": 0.76, "CCSD(T)": 0.68}, {"member": "e⁻ + MoCl3(OEt) → MoCl2(OEt) + Cl⁻", "ωB97M-V": -0.27, "PBE0-D3(BJ)": -0.12, "r²SCAN-D4": 0.04, "B2GP-PLYP-D3(BJ)": -0.04, "CCSD(T)": -0.18}, {"member": "e⁻ + MoCl4(OEt) → MoCl3(OEt) + Cl⁻", "ωB97M-V": -1.31, "PBE0-D3(BJ)": -1.12, "r²SCAN-D4": -0.95, "B2GP-PLYP-D3(BJ)": -0.95}], "agreement": {"margin": 0.05, "all methods": {"on_each_member's_sign": {"agree": 3, "disagree": 0, "too_close_to_tell": 1}, "on_each_pair's_order": {"agree": 5, "disagree": 0, "too_close_to_tell": 1}}, "PBE0-D3(BJ) against ωB97M-V": {"on_each_member's_sign": {"agree": 4, "disagree": 0}, "on_each_pair's_order": {"agree": 6, "disagree": 0}, "mean_difference": 0.095, "mean_absolute_difference_as_percent_of_the_mean_size": 12.6, "mean_absolute_difference_in_changes_between_members_as_percent_of_their_mean_size": 9.4}, "r²SCAN-D4 against ωB97M-V": {"on_each_member's_sign": {"agree": 3, "disagree": 0, "too_close_to_tell": 1}, "on_each_pair's_order": {"agree": 5, "disagree": 0, "too_close_to_tell": 1}, "mean_difference": 0.175, "mean_absolute_difference_as_percent_of_the_mean_size": 25.2, "mean_absolute_difference_in_changes_between_members_as_percent_of_their_mean_size": 19.7}, "B2GP-PLYP-D3(BJ) against ωB97M-V": {"on_each_member's_sign": {"agree": 3, "disagree": 0, "too_close_to_tell": 1}, "on_each_pair's_order": {"agree": 6, "disagree": 0}, "mean_difference": 0.198, "mean_absolute_difference_as_percent_of_the_mean_size": 26.2, "mean_absolute_difference_in_changes_between_members_as_percent_of_their_mean_size": 12.6}, "CCSD(T) against ωB97M-V": {"on_each_member's_sign": {"agree": 3, "disagree": 0}, "on_each_pair's_order": {"agree": 3, "disagree": 0}, "mean_difference": 0.05, "mean_absolute_difference_as_percent_of_the_mean_size": 8.8, "mean_absolute_difference_in_changes_between_members_as_percent_of_their_mean_size": 6.7}}}, {"quantity": "the threshold at 0 K of dissociative ionisation, in eV", "methods_and_checks": ["A threshold is the least energy that an electron has to bring for the parts at rest, with no barrier or resonance calculated, and a negative one means that the step gives out energy. Single points in PySCF, in a triple-zeta basis with diffuse functions (quadruple zeta for CCSD(T)), on ωB97X-D3(BJ) structures, with a shared spin–orbit shift and, unless the value is vertical, zero-point energy. A member may never have been made. Each ion has the lowest form that any start reached. Other isomers weren't searched for, and may lie lower. The check that follows covers only the members that are marked as within it. On 16 measured thresholds of dissociative ionisation (of halomethanes, three hydrides and three carbonyls), ωB97M-V is off by a mean of 0.25 eV (2.1%), which passes the limit of 3% that was set beforehand, as do its trends."], "members": [{"member": "e⁻ + MoCl(OEt) → Mo(OEt)⁺ + Cl + 2 e⁻", "ωB97M-V": 11.37, "PBE0-D3(BJ)": 11.35, "r²SCAN-D4": 11.37, "B2GP-PLYP-D3(BJ)": 11.3, "CCSD(T)": 11.33}, {"member": "e⁻ + MoCl2(OEt) → MoCl(OEt)⁺ + Cl + 2 e⁻", "ωB97M-V": 11.58, "PBE0-D3(BJ)": 11.51, "r²SCAN-D4": 11.48, "B2GP-PLYP-D3(BJ)": 11.44, "CCSD(T)": 11.45}, {"member": "e⁻ + MoCl3(OEt) → MoCl2(OEt)⁺ + Cl + 2 e⁻", "ωB97M-V": 11.28, "PBE0-D3(BJ)": 11.26, "r²SCAN-D4": 11.29, "B2GP-PLYP-D3(BJ)": 11.17, "CCSD(T)": 11.17}, {"member": "e⁻ + MoCl4(OEt) → MoCl3(OEt)⁺ + Cl + 2 e⁻", "ωB97M-V": 10.35, "PBE0-D3(BJ)": 10.32, "r²SCAN-D4": 10.35, "B2GP-PLYP-D3(BJ)": 10.28}], "agreement": {"margin": 0.05, "all methods": {"on_each_member's_sign": {"agree": 4, "disagree": 0}, "on_each_pair's_order": {"agree": 6, "disagree": 0}}, "PBE0-D3(BJ) against ωB97M-V": {"on_each_member's_sign": {"agree": 4, "disagree": 0}, "on_each_pair's_order": {"agree": 6, "disagree": 0}, "mean_difference": -0.035, "mean_absolute_difference_as_percent_of_the_mean_size": 0.3, "mean_absolute_difference_in_changes_between_members_as_percent_of_their_mean_size": 4.2}, "r²SCAN-D4 against ωB97M-V": {"on_each_member's_sign": {"agree": 4, "disagree": 0}, "on_each_pair's_order": {"agree": 6, "disagree": 0}, "mean_difference": -0.0225, "mean_absolute_difference_as_percent_of_the_mean_size": 0.2, "mean_absolute_difference_in_changes_between_members_as_percent_of_their_mean_size": 8.7}, "B2GP-PLYP-D3(BJ) against ωB97M-V": {"on_each_member's_sign": {"agree": 4, "disagree": 0}, "on_each_pair's_order": {"agree": 6, "disagree": 0}, "mean_difference": -0.0975, "mean_absolute_difference_as_percent_of_the_mean_size": 0.9, "mean_absolute_difference_in_changes_between_members_as_percent_of_their_mean_size": 6.6}, "CCSD(T) against ωB97M-V": {"on_each_member's_sign": {"agree": 3, "disagree": 0}, "on_each_pair's_order": {"agree": 3, "disagree": 0}, "mean_difference": -0.0933, "mean_absolute_difference_as_percent_of_the_mean_size": 0.8, "mean_absolute_difference_in_changes_between_members_as_percent_of_their_mean_size": 30.0}}}, {"quantity": "the threshold at 0 K of dissociative attachment, with the electron on what remains, in eV", "methods_and_checks": ["A threshold is the least energy that an electron has to bring for the parts at rest, with no barrier or resonance calculated, and a negative one means that the step gives out energy. Single points in PySCF, in a triple-zeta basis with diffuse functions (quadruple zeta for CCSD(T)), on ωB97X-D3(BJ) structures, with a shared spin–orbit shift and, unless the value is vertical, zero-point energy. A member may never have been made. Each ion has the lowest form that any start reached. Other isomers weren't searched for, and may lie lower. Thresholds of attachment aren't checked against measurements."], "members": [{"member": "e⁻ + MoCl(OEt) → Mo(OEt)⁻ + Cl", "ωB97M-V": 3.61, "PBE0-D3(BJ)": 3.8, "r²SCAN-D4": 3.84, "B2GP-PLYP-D3(BJ)": 3.76, "CCSD(T)": 3.53}, {"member": "e⁻ + MoCl2(OEt) → MoCl(OEt)⁻ + Cl", "ωB97M-V": 2.83, "PBE0-D3(BJ)": 2.77, "r²SCAN-D4": 2.88, "B2GP-PLYP-D3(BJ)": 2.87, "CCSD(T)": 2.71}, {"member": "e⁻ + MoCl3(OEt) → MoCl2(OEt)⁻ + Cl", "ωB97M-V": 1.6, "PBE0-D3(BJ)": 1.78, "r²SCAN-D4": 2.04, "B2GP-PLYP-D3(BJ)": 1.87, "CCSD(T)": 1.64}, {"member": "e⁻ + MoCl4(OEt) → MoCl3(OEt)⁻ + Cl", "note": "ωB97M-V lies 0.34 eV outside the other functionals' range for this value, so the main value is unsure. In smaller compounds of transition metals where it did so, CCSD(T) usually lay towards the others.", "ωB97M-V": -0.22, "PBE0-D3(BJ)": 0.12, "r²SCAN-D4": 0.48, "B2GP-PLYP-D3(BJ)": 0.32}], "agreement": {"margin": 0.05, "all methods": {"on_each_member's_sign": {"agree": 3, "disagree": 1}, "on_each_pair's_order": {"agree": 6, "disagree": 0}}, "PBE0-D3(BJ) against ωB97M-V": {"on_each_member's_sign": {"agree": 3, "disagree": 1}, "on_each_pair's_order": {"agree": 6, "disagree": 0}, "mean_difference": 0.162, "mean_absolute_difference_as_percent_of_the_mean_size": 9.3, "mean_absolute_difference_in_changes_between_members_as_percent_of_their_mean_size": 9.5}, "r²SCAN-D4 against ωB97M-V": {"on_each_member's_sign": {"agree": 3, "disagree": 1}, "on_each_pair's_order": {"agree": 6, "disagree": 0}, "mean_difference": 0.355, "mean_absolute_difference_as_percent_of_the_mean_size": 17.2, "mean_absolute_difference_in_changes_between_members_as_percent_of_their_mean_size": 17.0}, "B2GP-PLYP-D3(BJ) against ωB97M-V": {"on_each_member's_sign": {"agree": 3, "disagree": 1}, "on_each_pair's_order": {"agree": 6, "disagree": 0}, "mean_difference": 0.25, "mean_absolute_difference_as_percent_of_the_mean_size": 12.1, "mean_absolute_difference_in_changes_between_members_as_percent_of_their_mean_size": 12.7}, "CCSD(T) against ωB97M-V": {"on_each_member's_sign": {"agree": 3, "disagree": 0}, "on_each_pair's_order": {"agree": 3, "disagree": 0}, "mean_difference": -0.0533, "mean_absolute_difference_as_percent_of_the_mean_size": 3.0, "mean_absolute_difference_in_changes_between_members_as_percent_of_their_mean_size": 8.0}}}]}